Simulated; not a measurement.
{"formula": "Al2O3", "space_group": "Pna2_1", "property": "point defect", "of": {"defect": "Mg on Al's site", "site": ["Al", "4a", 0.1837, 0.66, 0.0098]}, "method": {"name": "r²SCAN supercell at one k-point, searched from several starting structures in PBEsol, corrected for its size, and set against HSE06's band edges", "program": "VASP 6.6.1, with our DFT code for the band edges and the permittivity, and pydefect 0.10.1 for the correction", "known_error": "Twenty-four acceptors' levels were 0.26 eV from measured ones on average, and mostly too deep, and localised holes were up to 0.8 eV too deep; formation energies were 0.5 eV off for Schottky and Frenkel pairs, nearly all in halides, and a like calculation of neutral oxygen vacancies was 0.8 eV off."}, "notes": ["The remaining notes are on the crystal's structure and ground state.", "A real form can lie above another if it is made at high pressure or temperature. DFT can also misrank two forms, as r²SCAN puts rutile above anatase, and hcp Co above bcc.", "The gap in r²SCAN is typically 20 to 30% too narrow, by our tests."], "caution": "Some of these results are doubtful; see the notes after them.", "values": {"host_band_gap_eV": 7.0, "stable_charges": [0, -1], "further_charges_may_be_stable": true, "transition_levels": [{"charges": "0/-1", "above_valence_band_eV": 1.95, "below_conduction_band_eV": 5.05, "kind": "hole localised at the defect"}], "formation_energy_with_fermi_level_at_valence_band_top_eV": {"0": 1.42, "-1": 3.37}, "formation_energy_with_fermi_level_in_mid_gap_eV": -0.13, "growth_for_these_energies": {"favours_the_defect": "most", "chemical_potentials_from_elements_at_0_K_eV": {"Mg": -5.26, "Al": -6.56}, "in_equilibrium_with": ["O₂ gas at 1000 K and 1 bar", "solid MgAl₂O₄ from the Materials Project"]}, "unpaired_electrons": {"0": 1, "-1": 0}, "capture_of_a_carrier": {"charge_before": 0, "captures": "electron", "zero_phonon_line_eV": 5.05, "relaxation_energy_eV": 1.45, "mean_phonon_energy_meV": 75, "huang_rhys_factor": 19.4, "classical_barrier_to_nonradiative_capture_eV": 2.23, "emission_peak_if_radiative_eV": 3.6, "emission_width_at_300_K_eV": 0.82}}, "measured": ["Measured on Al2O3 (sapphire, R-3c): defect level above the valence band 0.7 eV (single crystal, for Mg, 220 to 300 K, acceptor, thermal energy to free trapped hole, compensated crystals after UV excitation, thermal recombination kinetics).", "Measured on Al2O3 (phase not stated): defect level above the valence band 0.7 eV (for Mg, acceptor on Al site, hole release energy).", "Measured on Al2O3 (phase not stated): defect level above the valence band 0.7 eV (for Mg, acceptor, Al site, hole emission energy, thermal annealing kinetics)."], "structure": {"cell": {"a": 4.837, "b": 8.312, "c": 8.937}, "sites": [["Al", "4a", 0.1732, 0.0305, 0], ["Al", "4a", 0.1837, 0.66, 0.0098], ["Al", "4a", 0.1861, 0.346, 0.7881], ["Al", "4a", 0.177, 0.3476, 0.2007], ["O", "4a", 0.0204, 0.8243, 0.1288], ["O", "4a", 0.0216, 0.4881, 0.6353], ["O", "4a", 0.0186, 0.1685, 0.1411], ["O", "4a", 0.1567, 0.6686, 0.3742], ["O", "4a", 0.157, 0.999, 0.4054], ["O", "4a", 0.1567, 0.3388, 0.3997]], "relaxed_in": "r²SCAN", "starting_structure": "a measured one from the Crystallography Open Database"}, "ground_state": {"method": "r²SCAN", "program": "our DFT code", "energy_above_hull_meV_per_atom": 25, "magnetic_order": "none"}, "notes_on_the_results": {"notes": ["Charges from +1 to −1 were calculated, in a supercell of 80 atoms whose images lie 9.6 Å apart. There, at one mean-value k-point, away from Γ, VASP relaxed nine defect structures with PBEsol, and then, with r²SCAN, the best at each charge that the defect held. A relaxation stops, often at its first step in the second functional, once it is predicted to gain under 4 meV more in the first or 8 meV in the second, and that gain is counted. One that runs out of steps may have up to 50 meV left. The size correction (after Kumagai and Oba) uses a static permittivity of 11.0 to 11.5 by axis. Of three sites it is on the one that is lowest at a charge of −1, by 0.15 and 0.18 eV in PBEsol. Its other charges were started only there, and on another site its levels may differ. Of the four sites that Al has, only three were calculated.", "Aligned by the mean electrostatic potential, HSE06's valence-band top lies 0.92 eV below r²SCAN's, and its conduction-band bottom 0.08 eV above r²SCAN's, whose gap is 6.00 eV with the supercell's settings. Unless it is said below, a deep level stays put while those edges move, so its depth changes by that edge's shift.", "At the level (0/−1) the hole is localised on a single O (one with 2 Al and 1 Mg neighbours). Its energy is taken from the orbital that it empties, in the distorted cell with that orbital filled, since r²SCAN would spread it out, and moves with the valence-band top from r²SCAN to HSE06. It isn't known whether the defect can turn positive, since no starting structure put a second hole into the first one's distortion.", "At a charge of −1, it has 6 O at 1.91 to 2.05 Å, where Al had 6 O at 1.80 to 1.95 Å. At a charge of 0 the defect has the localised hole. 82% of its orbital is on one O. The O's 2 bonds to Al, of 1.77 Å, lengthen by 0.13 Å, and its bond to Mg, of 1.91 Å, lengthens by 0.10 Å.", "At a charge of 0 the defect can capture an electron from the conduction-band bottom, which frees 5.05 eV. The atoms then move, by 1.5 amu^½ Å in mass-weighted distance, and give 1.45 eV to phonons, so the emission peaks at 3.60 eV. Of that relaxation, 0.50 eV is the correction for the cell's size, mostly for the ions' polarisation beyond it. The motion and its forces are only those within the cell. By the forces that set off that motion, the phonons' mean energy is 75 meV, and so the Huang–Rhys factor is 19. That makes the band 0.78 eV wide at half its height in the cold, and 0.82 eV at 300 K. The two states' parabolas cross 2.2 eV up, which is the classical barrier to capture without light. Any error in HSE06's gap passes into these energies. Stiff modes rule the phonons' mean energy, so the Huang–Rhys factor is a lower bound. In our tests in GaN, this method's emission peaks were 0.15 to 0.9 eV too low.", "By this method a hole also traps itself in the perfect crystal, by 1.28 eV, so no more than the rest of its depth binds it to the defect.", "With the Fermi level at the valence-band top, the formation energy is 3.24 eV at a charge of +1. By these runs that charge is never stable, and in a larger cell the defect may not keep it.", "O₂ is taken as no richer than at 1000 K and 1 bar, and all else is at 0 K. With the Fermi level less than 3.63 eV below the conduction-band bottom its energy is below zero, so it would form until it had pushed the Fermi level back.", "Only the nearest neighbours are listed, so longer bonds may be left out. HSE06 often makes so wide a gap too narrow, by a few tenths of an eV or, in the widest, by over 2 eV, so levels may lie further from one edge or both than is given, and one just inside the true gap may be missed. The edges' error also passes into the formation energies of charged states, and of those with a shallow or localised carrier.", "The remaining notes are on the crystal's structure and ground state.", "The crystal lies 25 meV per atom above another structure of this formula, a measured one (COD 2300448) in space group R-3c."]}, "run_times": {"this_property": ["Our DFT code, r²SCAN single point (40 atoms, 24 k-points): 17 s on 4 vCPUs (AMD EPYC).", "Our DFT code, HSE06 single point (40 atoms, 16 k-points): 67 s on 16 vCPUs (AMD EPYC).", "Our DFT code, r²SCAN single point with band energies (40 atoms, 54 k-points, bands at 4 k-points): 10 s on 16 vCPUs (AMD EPYC).", "Our DFT code, r²SCAN DFPT Γ-point phonons, permittivity and Born charges with their ground state (40 atoms, 24 k-points, further k-points of its own for the field's response): 94 s on 16 vCPUs (AMD EPYC).", "pydefect, finite-size charge corrections, 17 runs: 1 to 2 s each on 4 vCPUs (Intel Xeon), summing to 32 s.", "Its runs, timed or not, include those on the perfect crystal, and any on an element, but not those behind its hull of competing phases."]}}